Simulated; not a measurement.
{"formula": "W2MoTe2Se4", "space_group": "P3m1", "property": "piezoelectric response", "method": {"name": "r²SCAN+rVV10, from the Berry phases and stresses of strained cells, the Born charges and the vibrations at Γ, at 0 K, with the response to a field in r²SCAN", "program": "dft", "known_error": "In our tests of r²SCAN on three crystals like wurtzite, d₃₃ was 2 to 20% from the measured one, and a soft crystal's coefficients, or those whose electrons' and atoms' parts largely cancel, can be much further off."}, "notes": ["The coefficients are the independent ones of one domain, in Voigt's notation, with x along a and y in the plane of a and b. e is for a held strain, and d for a free crystal. Both change sign in the inverted crystal.", "The values leave out spin–orbit coupling.", "The remaining notes are on the crystal's structure and ground state.", "Without spin–orbit coupling, a narrow gap in r²SCAN+rVV10 of a compound of Sb, Te, Hg or Tl can be too wide as well as too narrow."], "caution": "Some of these results are doubtful; see the notes after them.", "structure": {"cell": {"a": 3.372, "c": 20.933}, "sites": [["W", "1a", 0, 0, 0], ["W", "1b", "1/3", "2/3", 0.311], ["Mo", "1a", 0, 0, 0.6403], ["Te", "1b", "1/3", "2/3", 0.5514], ["Te", "1b", "1/3", "2/3", 0.7292], ["Se", "1a", 0, 0, 0.2327], ["Se", "1a", 0, 0, 0.3894], ["Se", "1b", "1/3", "2/3", 0.0784], ["Se", "1b", "1/3", "2/3", 0.9216]], "relaxed_in": "r²SCAN+rVV10", "starting_structure": "a calculated one from the Alexandria database"}, "values": {"largest_longitudinal_e_C_per_m2": null, "largest_longitudinal_d_pC_per_N": null, "largest_shear_d_pC_per_N": null, "size_of_hydrostatic_d_pC_per_N": null, "largest_longitudinal_g_mV_m_per_N": null, "largest_thickness_coupling_k2_percent": null, "largest_shear_thickness_coupling_k2_percent": null, "largest_clamped_film_e31f_C_per_m2": null, "largest_harvesting_figure_GPa": null, "e_C_per_m2": null, "d_pC_per_N": null}, "ground_state": {"method": "r²SCAN+rVV10", "program": "dft", "energy_above_hull_meV_per_atom": 40, "magnetic_order": "none"}, "notes_on_the_results": {"notes": ["Those differ slightly, which adds to the error of any difference between the runs, and can by itself fail a check.", "No reliable coefficients were found. With the atoms free, the lowest eigenvalue of the elastic constants, which counts a shear's constant twice, is −239.4 GPa, and still −13.8 GPa with the vibrations and strains stiffened by their likely error, so in this method the structure is mechanically unstable. The lowest eigenvalue belongs to the strain ε₄, with x along a and y in the plane of a and b. What the strained cells gave in r²SCAN+rVV10 follows. Those numbers are for a cell that is held in this shape, and don't count as results. Elastic constants, with the atoms free and no field: C₁₁ = 172, C₁₂ = 36.5, C₁₃ = 8.6, C₃₃ = 41.6, C₄₄ = −120 and C₁₄ = −1.2 GPa. Piezoelectric stress coefficients, with x along a and y in the plane of a and b: e₁₅ = 0.04, e₂₂ = −0.23, e₃₁ = 0.00 and e₃₃ = 0.01 C/m².", "The lowest vibration at Γ, at 5 cm⁻¹, is too near zero to tell whether the crystal would distort."]}, "run_times": {"this_property": ["r²SCAN+rVV10 finite-difference Γ-point phonons with their ground state (9 atoms, 144 k-points): 3.5 min on 16 vCPUs (Intel Xeon).", "r²SCAN DFPT permittivity and Born charges with their ground state (9 atoms, 144 k-points, further k-points of its own for the field's response): 78 s on 16 vCPUs (Intel Xeon).", "r²SCAN+rVV10 single point with Berry-phase polarisation, 4 runs (9 atoms, 588 k-points): 22 to 36 s each on 16 vCPUs (Intel Xeon), summing to 2.1 min.", "r²SCAN+rVV10 single point with Berry-phase polarisation (9 atoms, 588 k-points): 2.1 min on 16 vCPUs (Intel Xeon).", "Together these used 2.4 vCPU-hours."]}}